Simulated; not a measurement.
{"formula": "NaCuSnCl6", "space_group": "P-31c", "property": "relaxed structure and formation energy", "method": {"name": "r²SCAN+rVV10", "program": "dft"}, "notes": ["A learned potential took the relaxation's first steps, and DFT finished it. No distortion of lower symmetry was looked for, except any that an order of spins or orbitals brings, so the crystal may be unstable against one.", "The values with spin–orbit coupling rest on a further run, with no atom moved. All the others leave it out.", "The hull is built from a list of measured and predicted phases of these elements, in the same method. Most of those were relaxed by a learned potential and then loosely by DFT, which in a few left the potential's cell as it was.", "In our tests the cohesive energies of 22 transition metals missed by 0.4 eV per atom on average, and a compound carries its elements' errors in proportion.", "The formation energy is relative to bcc Na, fcc Cu, grey Sn and Cl₂ molecules.", "Our list of phases has no other structure of this formula, so none was compared.", "r²SCAN binds monovalent Cu in halides too weakly against divalent Cu and the metal, by 0.3 to 0.5 eV for each Cu atom in our tests against measurement. So it makes the real CuCl, CuBr and CuI unstable, and halides with less Cu too stable.", "r²SCAN+rVV10 puts Cu's and Ag's filled d levels too high, so such a compound's gap is typically 1 to 2 eV too narrow, and can close."], "values": {"formation_energy_eV_per_atom": -1.285, "energy_above_hull_meV_per_atom": 25, "cohesive_energy_eV_per_atom": 3.13, "band_gap_eV": 0.72, "gap_is_direct": true, "least_direct_gap_eV": 0.72, "density_g_per_cm3": 3.29, "volume_Å3_per_atom": 23.42, "magnetic_order": "none", "formation_energy_with_spin_orbit_eV_per_atom": -1.282, "band_gap_with_spin_orbit_eV": 0.71, "least_direct_gap_with_spin_orbit_eV": 0.71, "dimensions_of_bonding": 3, "is_polar": false, "nearest_neighbours_Å": {"Sn–Cl": 2.46, "Cu–Cl": 2.5, "Na–Cl": 2.78}, "neighbours": {"Na": "6 Cl at 2.78 Å [NaCl₆ octahedron]", "Cu": "6 Cl at 2.50 Å [CuCl₆ octahedron, angles 83 to 93°]", "Sn": "6 Cl at 2.46 Å [SnCl₆ octahedron, angles 85 to 93°]", "Cl": "1 Sn at 2.46 Å, 1 Cu at 2.50 Å and 1 Na at 2.78 Å"}, "shortest_distances_of_other_pairs_Å": {"Cu–Sn": 3.68}, "lowest_mixture_of_other_formulas": [{"formula": "Cu2SnCl6", "space_group": "R3", "share_of_atoms": 0.5, "formation_energy_eV_per_atom": -0.957, "structure_is_by_analogy": true}, {"formula": "Na2SnCl6", "space_group": "P2_1/c", "share_of_atoms": 0.5, "formation_energy_eV_per_atom": -1.663, "structure_is_by_analogy": true}], "energy_above_that_mixture_meV_per_atom": 25}, "structure": {"cell": {"a": 6.379, "c": 11.965}, "sites": [["Na", "2b", 0, 0, 0], ["Cu", "2c", "1/3", "2/3", 0.25], ["Sn", "2d", "2/3", "1/3", 0.25], ["Cl", "12i", 0.0052, 0.3604, 0.6333]], "relaxed_in": "r²SCAN+rVV10", "before_relaxation": {"source": "a calculated one from the Alexandria database", "space_group": "P-31c", "cell": {"a": 6.516, "c": 12.444}, "sites": [["Na", "2b", 0, 0, 0], ["Cu", "2c", "1/3", "2/3", 0.25], ["Sn", "2d", "2/3", "1/3", 0.25], ["Cl", "12i", 0.0059, 0.3645, 0.6366]]}}, "notes_on_the_results": {"notes": ["Through its 6 Cl, Na shares corners with 6 Cu and 6 Sn. Through its 6 Cl, Cu shares edges with 3 Sn, and corners with 6 Na. Through its 6 Cl, Sn shares edges with 3 Cu, and corners with 6 Na.", "No moments survive from a start with parallel spins.", "The band gap is direct, at Γ. The valence bands are as high at a point near k = (0.33, 0.33, 0.43), to within 0.01 eV. Here k is in the reciprocal axes of the conventional cell."], "on_the_method": {"known_error": "On compounds with a large volume per atom in our tests, it missed measured formation enthalpies by 0.06 eV per atom and volumes by 1.7% on average. Its competing phases and elements may have used any of our builds. Put on one zero, their energies agreed within 0.13 meV per atom in nine of ten, but about one magnetic run in fifty ended in another state."}}, "run_times": {"relaxation_and_ground_state": ["The learned potential PET-MAD, first guess at the structure, which DFT may not use (18 atoms): 19 s on 4 vCPUs (AMD EPYC).", "r²SCAN+rVV10 single point, 2 runs (18 atoms): 20 s (48 k-points) and 27 s (32 k-points, spin-polarised) on 4 vCPUs (Intel Xeon).", "r²SCAN+rVV10 single point (18 atoms, 144 k-points): 15 s on 16 vCPUs (Intel Xeon).", "r²SCAN+rVV10 relaxation (18 atoms, 48 k-points, 5 steps): 9 s on 16 vCPUs (Intel Xeon).", "r²SCAN+rVV10 single point with band energies, 2 runs (18 atoms, 75 k-points): 6 s (bands at 10 k-points) and 19 s (bands at 55 k-points) on 16 vCPUs (Intel Xeon).", "r²SCAN+rVV10+SOC single point with band energies (18 atoms, 48 k-points, bands at 10 k-points): 9 s on 16 vCPUs (AMD EPYC).", "Together these used 20 vCPU-minutes."]}}